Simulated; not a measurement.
{"formula": "KNpH2F8", "space_group": "P-1", "property": "refractive index and optical absorption", "method": {"name": "r²SCAN+rVV10 by independent particles, moved to HSE06's gap, without excitons, local fields, phonons or spin–orbit coupling", "program": "dft", "known_error": "We have no test on magnets, and in our tests on 54 other crystals with direct gaps over 1.2 eV, it missed the refractive index measured below the gap by 3% on average."}, "notes": ["Spin–orbit coupling, which is left out, splits a partly filled f shell, and may change the gap and this spectrum markedly.", "The onsets share the error of HSE06's gap. We have no test on such magnets, and in our tests on four magnetic dioxides of actinides HSE06 missed the measured gap by 0.3 eV on average.", "Coordinates of k are in the reciprocal axes of the conventional cell.", "The remaining notes are on the crystal's structure and ground state.", "A partly filled 5f shell has several states in r²SCAN, and a calculation can end in one that is up to 0.1 eV per atom above the lowest, with another gap and another ranking of the magnetic orders.", "The ground state's moments on neptunium are the spins alone, without the orbital moments that spin–orbit coupling brings. The real moments on neptunium, and their order, may be quite different, or they may vanish.", "r²SCAN puts the filled 5f levels of neptunium too high and the empty ones too low, so the real gap may be much wider than r²SCAN's, as it was by 1.5 to 2 eV in our tests of three dioxides.", "With spin–orbit coupling a gap in r²SCAN+rVV10 is usually too narrow, so it needn't be nearer the real one than the gap without.", "r²SCAN+rVV10 can choose the wrong magnetic order, or give one to a crystal that really has none."], "caution": "Some of these results are doubtful; see the notes after them.", "values": {"refractive_index_at_long_wavelengths": 1.49, "electronic_permittivity": 2.23, "refractive_index_at_589_nm": 1.5, "refractive_index_at_589_nm_by_polarisation": {"at 39° from a": 1.46, "at 40° from b": 1.51, "at 43° from c": 1.54}, "birefringence_at_long_wavelengths": 0.073, "birefringence_at_589_nm": 0.075, "abbe_number": 57, "onset_of_direct_absorption_at_1_per_μm_eV": 6.2, "onset_above_band_gap_eV": 2.54, "onset_of_direct_absorption_at_10_per_μm_eV": 6.41, "direct_absorption_at_589_nm_per_μm": 0, "efficiency_of_an_ideal_solar_cell_0.5_μm_thick_by_direct_absorption_percent": 0.1}, "structure": {"cell": {"a": 4.588, "b": 4.82, "c": 8.026, "alpha": 91.04, "beta": 96.57, "gamma": 108.43}, "sites": [["K", "1a", 0, 0, 0], ["Np", "1b", 0, 0, 0.5], ["H", "2i", 0.3376, 0.5469, 0.8257], ["F", "2i", 0.1987, 0.2341, 0.3101], ["F", "2i", 0.2615, 0.2688, 0.719], ["F", "2i", 0.2774, 0.7443, 0.4934], ["F", "2i", 0.3607, 0.6978, 0.9115]], "relaxed_in": "r²SCAN+rVV10", "starting_structure": "a calculated one from the Alexandria database"}, "ground_state": {"method": "r²SCAN+rVV10", "program": "dft", "energy_above_hull_meV_per_atom": 29, "magnetic_order": "ferromagnetic", "kind_of_order_is_decided_in_this_method": false}, "notes_on_the_results": {"notes": ["Every transition is moved up by 2.31 eV, which makes the least direct gap 3.66 eV, as in HSE06. That is also its band gap.", "The transition across r²SCAN+rVV10's least direct gap, at the zone-boundary point k = (0, 0, 0.5), is forbidden or nearly so: its Kane energy 2|p|²/m is under 0.01 eV. No transition at that point up to 3.0 eV higher has a mean Kane energy of 1 eV.", "Direct absorption that is under 1 per μm, but can still matter in a thick piece, begins at the least direct gap of 3.66 eV.", "Some polarisation reaches 1 per μm at 4.25 eV, but from 5.19 to 6.18 eV none does, and only at 6.42 eV do they all. The first polarisation lies at 10° from a and the last at 27° from c, 80° apart. In between, the strongest absorption falls back to 0.00 per μm, at 5.43 eV.", "Up to 11 eV, the mean ε₂, smoothed by 0.1 eV, has peaks of 1.1 at 7.2 eV, 1.8 at 9.0 eV, 2.1 at 9.5 eV and 1.5 at 10.1 eV.", "The shift exceeds the gap that it corrects, so the strength of the absorption near the edge is uncertain. Where that absorption is strong, the index is uncertain too, even at long wavelengths. In a magnet one shift for all transitions is crude, and those within an ion's own shell, which colour many such crystals, are missing. Local fields would lower the index and the absorption most for light polarised perpendicular to its layers. In our tests on four layered semiconductors, that index less the one within the layers was 0.2 to 0.6 too high, so a large birefringence may be half the real one, and a small one many times too small or of the wrong sign. With Np, spin–orbit coupling could lower the edge by anything from almost nothing to about 1.2 eV, and no value from this spectrum is corrected for that. If p, d or f levels of Np form a band edge, spin–orbit coupling mixes them, which can brighten a weak or forbidden transition, though not one that parity forbids, and can shrink the spread between polarisations. r²SCAN+rVV10 misplaces the f levels of Np, so the transitions from or to them are unreliable.", "A weaker band lies below the main absorption, and the onset at 1 per μm may be either's.", "The remaining notes are on the crystal's structure and ground state.", "The magnetic order is undecided, since the lowest states are too close to rank with confidence."]}, "run_times": {"this_property": ["HSE06 single point with band energies, 2 runs (12 atoms, 48 k-points, bands at 4 k-points, spin-polarised): 2.4 to 2.9 min each on 16 vCPUs.", "PBEsol+U single point, 2 runs (12 atoms, 18 k-points, spin-polarised): 10 to 74 s each on 4 vCPUs (Intel Xeon).", "PBEsol+U search for the lowest filling of the orbitals (12 atoms, 18 k-points, spin-polarised, light settings): 88 s on 4 vCPUs (Intel Xeon).", "r²SCAN+rVV10 single point with independent-particle optics, 2 runs (12 atoms, 224 k-points, spin-polarised): 86 s (1 k-point for the optics, 28 empty bands) and 4.1 min (49 empty bands, k·p interpolation between the k-points) on 16 vCPUs.", "Together these used 3.1 vCPU-hours."]}}